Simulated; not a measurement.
{"material": "amorphous Si₂₆As₁₄Te₄₈S₁₂", "nominal_atomic_percent": {"As": 14.0, "S": 12.0, "Si": 26.0, "Te": 48.0}, "how_its_cells_were_made": "A learned potential (a NEP) cooled 6 melts of about 100 atoms (starting temperature 1200 K) at 0.7 K/ps, under 0.3 GPa, and another, PET-MAD, annealed them. VASP, in r²SCAN+rVV10 without spin, then relaxed each glass's atoms and volume at 0 K. The melts were cooled under a load, which was chosen to bring six trial glasses near their measured densities. So fast a quench leaves more disorder than a real glass has, and the composition may really crystallise or unmix.", "cell": "Number 3 of 6. One cell's values scatter about the glass's.", "atoms_in_the_cell": {"As": 14, "S": 12, "Si": 26, "Te": 48}, "structure": {"method": "A learned potential's quench, last relaxed in r²SCAN+rVV10 by our DFT code.", "cubic_cell_side_angstrom": 15.017, "positions_angstrom": {"As": [[1.97, 2.48, 12.02], [1.69, 5.08, 5.44], [13.86, 3.11, 3.79], [6.81, 11.4, 4.33], [4.18, 5.03, 5.51], [13.22, 3.51, 10.59], [0.14, 5.04, 10.44], [12.22, 2.93, 14.79], [8.51, 13.13, 4.99], [3.99, 11.76, 8.64], [10.93, 12.1, 12.69], [8.24, 6.18, 12.43], [5.23, 9.51, 11.7], [1.74, 3.33, 9.66]], "S": [[12.03, 6.96, 9.33], [1.7, 8.18, 11.4], [4.29, 1.5, 5.84], [5.57, 0.46, 0.28], [1.12, 7.63, 8.13], [13.49, 9.76, 13.49], [12.17, 14.31, 14.27], [3.2, 14.49, 13.33], [11.99, 0.21, 2.64], [2.44, 9.64, 14.29], [3.73, 8.87, 6.08], [13.61, 11.04, 10.25]], "Si": [[9.37, 7.75, 4.79], [4.16, 13.81, 0.15], [1.46, 7.07, 4.1], [10.65, 9.2, 2.35], [3.49, 8.19, 4.02], [13.99, 0.95, 2.82], [6.3, 1.27, 6.58], [1.06, 4.07, 3.35], [12.85, 12.88, 9.44], [9.6, 4.75, 11.02], [11.81, 5.43, 10.84], [4.16, 9.96, 0.51], [4.98, 0.62, 13.26], [12.87, 10.46, 0.43], [14.2, 13.9, 14.84], [13.26, 11.53, 12.31], [10.31, 6.7, 8.06], [1.72, 9.2, 6.77], [4.45, 2.99, 4.31], [13.65, 1.07, 7.66], [3.36, 8.44, 12.74], [6.69, 13.97, 6.29], [11.51, 0.81, 0.65], [9.84, 2.93, 14.2], [6.02, 14.65, 9.71], [2.63, 7.42, 9.63]], "Te": [[0.96, 4.76, 12.94], [1.48, 11.51, 7.7], [2.75, 2.38, 2.56], [7.42, 12.96, 8.5], [7.26, 7.81, 6.16], [4.15, 6.33, 13.89], [8.07, 4.73, 14.56], [0.11, 1.1, 0.54], [12.92, 8.3, 1.71], [10.08, 9.97, 11.37], [0.87, 6.12, 1.86], [3.67, 5.13, 9.56], [0.69, 1.25, 6.17], [14.34, 14.93, 9.81], [3.88, 11.71, 11.25], [14.96, 8.89, 5.0], [4.52, 2.9, 12.37], [13.03, 3.51, 7.98], [5.84, 8.07, 0.23], [5.65, 11.77, 14.62], [6.62, 2.69, 3.06], [10.42, 10.04, 4.7], [14.57, 12.02, 1.49], [9.06, 7.24, 2.34], [0.2, 13.07, 12.71], [10.56, 13.32, 10.45], [9.02, 0.87, 0.4], [9.0, 8.88, 8.06], [10.42, 11.14, 0.74], [6.53, 1.99, 8.97], [12.55, 12.45, 7.0], [4.75, 12.72, 5.38], [11.58, 15.01, 6.73], [0.02, 14.29, 4.4], [7.51, 13.18, 2.59], [3.62, 14.38, 8.99], [8.73, 4.84, 8.69], [7.98, 2.8, 5.46], [6.87, 14.47, 12.07], [12.09, 4.15, 2.12], [12.45, 6.25, 13.13], [11.0, 6.06, 5.71], [4.91, 8.48, 9.3], [5.21, 6.42, 3.52], [9.65, 2.36, 11.74], [3.36, 10.42, 2.85], [2.73, 13.63, 2.04], [10.14, 7.88, 13.31]]}}, "density": {"method": "The volume that VASP's r²SCAN+rVV10 gave after the learned potential's quench.", "known_error": "It was about 4% under the measured density in 32 chalcogenide glasses and films.", "g_per_cm3": 4.06}, "thermal_conductivity": {"method": "Calculated by the harmonic theory of Allen and Feldman, in r²SCAN+rVV10 without spin, by our plane-wave PAW DFT code. That relaxed the cell's atoms again at its volume, to 0.003 eV/Å, and found its force constants by perturbation theory, at 300 eV and Γ. They were interpolated to 4×4×4 wavevectors. The long-ranged forces of the Born charges are left out in this cell, where the filled and empty levels at that k-point, which may be a defect's, lie within 0.5 eV, and the levels there are smeared by 0.05 eV. A mode's diffusivity sums its couplings to the others by the heat flux, and we gave that sum's delta function a Gaussian's standard deviation of 0.44 meV, which is four spacings of the lower half of the modes. The modes have Bose–Einstein statistics, and the structure is frozen at every temperature. Anharmonicity, the long free paths of sound waves, any electrons' heat and a film's interfaces are left out.", "known_error": "It usually reads low, and it failed its check on changes. For about 35 chalcogenide glasses and films at room temperature, it gave a median of about 0.75 of the measured value, and 0.6 to 1.15 for eight in ten. Most bulk selenides read about 0.7, as did Ge₂Sb₂Te₅, the best-measured film, while one laboratory's films and two Te-rich glasses mostly read high. It followed the changes among bulk Ge–Ga–Se glasses, but among like tellurides it did worse than assuming none. Other temperatures are unchecked, and many such glasses soften or crystallise below 600 K.", "at_300_k_w_per_m_k": 0.107, "along_x_y_and_z_at_300_k_w_per_m_k": [0.0633, 0.121, 0.136], "by_temperature_w_per_m_k": {"100 K": 0.0969, "150 K": 0.102, "200 K": 0.104, "250 K": 0.106, "300 K": 0.107, "400 K": 0.108, "500 K": 0.108, "600 K": 0.108}}, "run_times": ["r²SCAN+rVV10 relaxation, perturbation theory and Allen–Feldman sums in our DFT code (100 atoms): 787 s on 16 vCPUs (AMD EPYC)."]}